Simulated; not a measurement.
{"material": "amorphous Si₇₃Mg₂₇ oxynitride with 73% N", "nominal_atomic_percent": {"Mg": 11.91, "N": 40.8, "O": 15.09, "Si": 32.2}, "how_its_cells_were_made": "The learned potential PET-MAD-S 1.6 cooled 6 melts of about 102 atoms (starting temperature 3600 to 4300 K) at 79 to 94 K/ps, with its pressure corrected to DFT's, to 45% of their starting temperature, and then to 300 K in a few ps. VASP, in r²SCAN+rVV10 without spin, then relaxed each glass's atoms and volume at 0 K. Springs kept the hot anions from pairing. So fast a quench leaves more disorder than a real glass has, and the composition may really crystallise or unmix.", "cell": "Number 3 of 6. One cell's values scatter about the glass's.", "atoms_in_the_cell": {"Mg": 12, "N": 42, "O": 15, "Si": 33}, "structure": {"method": "A learned potential's quench, last relaxed in r²SCAN+rVV10 by our DFT code.", "cubic_cell_side_angstrom": 10.456, "positions_angstrom": {"Mg": [[4.77, 1.26, 3.17], [8.86, 7.25, 10.45], [0.76, 3.15, 7.85], [4.25, 5.83, 3.89], [9.71, 3.09, 0.03], [6.72, 6.9, 7.8], [6.53, 8.59, 5.3], [8.97, 7.91, 2.75], [2.9, 2.22, 5.74], [1.73, 8.42, 9.28], [7.76, 9.85, 0.8], [1.38, 7.65, 5.21]], "N": [[8.3, 3.39, 8.79], [5.02, 5.86, 1.84], [0.73, 3.01, 3.54], [0.49, 6.8, 9.46], [4.42, 10.4, 9.97], [5.84, 5.02, 8.1], [0.69, 0.34, 2.98], [10.4, 1.19, 10.35], [10.31, 9.61, 5.56], [10.06, 1.39, 7.53], [5.65, 7.74, 3.72], [6.2, 0.4, 4.96], [5.36, 2.59, 9.07], [7.5, 5.65, 3.07], [4.44, 0.9, 7.15], [9.56, 5.47, 0.94], [3.52, 8.78, 7.87], [8.54, 3.15, 2.19], [9.58, 4.5, 4.52], [8.95, 1.52, 4.38], [1.97, 6.08, 1.22], [1.07, 4.02, 9.98], [4.51, 4.64, 5.53], [0.07, 7.31, 6.71], [1.7, 5.79, 4.12], [2.01, 0.55, 6.37], [7.91, 8.63, 6.81], [3.89, 8.01, 0.11], [0.59, 8.07, 2.97], [3.56, 8.87, 5.27], [3.23, 7.46, 2.79], [1.89, 9.8, 0.64], [4.22, 9.93, 2.44], [7.52, 5.14, 6.18], [6.29, 8.59, 8.91], [2.21, 2.1, 1.33], [7.39, 7.82, 1.37], [3.95, 4.27, 0.06], [1.74, 3.9, 6.02], [5.49, 2.88, 2.23], [6.86, 4.24, 0.52], [2.62, 1.86, 9.35]], "O": [[2.84, 6.5, 6.58], [10.04, 4.79, 7.52], [8.5, 6.27, 8.5], [8.54, 9.96, 9.26], [6.26, 2.8, 6.29], [8.71, 7.24, 4.75], [3.3, 4.25, 7.97], [7.09, 0.81, 2.43], [8.53, 9.68, 3.74], [9.67, 9.14, 1.12], [5.45, 7.34, 6.43], [7.32, 1.7, 0.21], [0.51, 9.69, 8.34], [3.05, 1.77, 3.89], [7.0, 0.61, 7.61]], "Si": [[6.41, 6.94, 2.41], [7.4, 9.57, 8.11], [8.19, 4.8, 1.67], [5.93, 4.41, 6.45], [9.48, 3.0, 3.65], [9.95, 0.11, 4.19], [6.03, 1.21, 6.47], [4.64, 4.17, 8.9], [1.6, 1.01, 0.12], [1.64, 6.78, 2.76], [8.3, 5.59, 4.66], [4.2, 8.64, 3.54], [8.37, 4.68, 7.75], [4.22, 1.31, 8.94], [3.64, 9.63, 0.9], [3.35, 10.09, 6.61], [1.74, 1.79, 2.95], [4.7, 8.85, 9.24], [2.5, 3.26, 0.04], [7.03, 2.36, 1.73], [3.94, 7.72, 6.56], [9.89, 0.46, 8.94], [5.26, 4.25, 1.25], [10.2, 6.38, 8.02], [0.51, 0.13, 6.87], [0.64, 9.43, 1.88], [7.56, 0.58, 3.99], [3.6, 6.72, 1.24], [0.68, 5.55, 0.19], [9.32, 8.23, 6.04], [6.95, 2.99, 9.65], [3.09, 4.85, 6.44], [0.89, 4.39, 4.6]]}}, "density": {"method": "The volume that VASP's r²SCAN+rVV10 gave after the learned potential's quench.", "known_error": "It was 4% from the measured density (root mean square) in 45 oxide glasses and dense films.", "g_per_cm3": 2.97}, "thermal_conductivity": {"method": "Calculated by the harmonic theory of Allen and Feldman, in r²SCAN+rVV10 without spin, by our plane-wave PAW DFT code. That relaxed the cell's atoms again at its volume, to 0.003 eV/Å, and found its force constants by perturbation theory, at 500 eV and Γ. They were interpolated to 4×4×4 wavevectors, with the long-ranged forces of the Born charges. A mode's diffusivity sums its couplings to the others by the heat flux, and we gave that sum's delta function a Gaussian's standard deviation of 1.6 meV, which is four spacings of the lower half of the modes. The modes have Bose–Einstein statistics, and the structure is frozen at every temperature. Anharmonicity, the long free paths of sound waves, any electrons' heat and a film's interfaces are left out.", "known_error": "It usually reads low, and it failed its check on films. For about 55 bulk oxide glasses at room temperature, it gave a median 0.8 of the measured value, and 0.65 to 1.1 for eight in ten. About a quarter of those were measured as diffusivities, which we multiplied by our own heat capacities. For 19 oxide and nitride films the median was 0.8 too, but that range was 0.5 to 1.6, and it predicted the changes between one laboratory's films no better than assuming none. In–Zn and In–Ga–Zn oxides read 0.45 to 0.75, and no oxide of Hf or Zr could be checked. Other temperatures are nearly unchecked, and the cold values can be much lower still, as Si₃N₄'s was at 100 K.", "cautions": ["Some of these results are doubtful; see the notes after them."], "at_300_k_w_per_m_k": 1.3, "along_x_y_and_z_at_300_k_w_per_m_k": [1.33, 1.29, 1.27], "by_temperature_w_per_m_k": {"100 K": 0.51, "150 K": 0.803, "200 K": 1.02, "250 K": 1.18, "300 K": 1.3, "400 K": 1.46, "500 K": 1.55, "600 K": 1.61}, "notes_on_the_results": {"cautions": ["In this cell, halving or doubling the Gaussian changes the value at 100 K by 12%."]}}, "dielectric_response": {"method": "Perturbation theory in r²SCAN+rVV10 by our DFT code, on a shifted 2×2×2 mesh, with the ions' part from the harmonic modes at Γ. One soft mode can dominate that part in a cell.", "known_error": "These weren't themselves checked against measurements. In 356 oxide cells both constants were a median 2% above those of a method in VASP, whose static constant erred by about 25% against measured oxides. That one was 1.6 to 1.8 times too high for five of nine films with much La or Zr, and only 0.4 to 0.6 of the four highest measured constants, those of Nb₂O₅, SrTa₂O₆, LaLuO₃ and a bismuth borate.", "electronic_dielectric_constant": 3.67, "static_dielectric_constant": 9.7, "mean_born_charges_e": {"Mg": 2.13, "N": -2.36, "O": -2.0, "Si": 3.14}}, "run_times": ["r²SCAN+rVV10 relaxation, perturbation theory with a field and Allen–Feldman sums in our DFT code (102 atoms): 401 s on 16 vCPUs (AMD EPYC)."]}